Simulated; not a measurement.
{"formula": "Hf6SiBi2", "space_group": "P-62m", "property": "optical response and colour of a metal", "method": {"name": "r²SCAN", "program": "dft", "known_error": "In our tests on 21 metals, its reflectance near 633 nm missed the measured one by 4 percentage points in the median, but by 19 to 28 in copper, TiN and AuAl₂, and in an earlier test by 38 in VN."}, "notes": ["The spectrum is that of independent particles, without local fields or spin–orbit coupling. The free electrons' damping isn't calculated, but taken as 0.1 eV. The transitions between bands are smeared by 0.1 eV, and their lifetimes, which would smooth peaks and dips, are left out.", "A reflectance is a flat surface's at normal incidence, and the colour is that of its mirror reflection in daylight. They and ε are means over polarisations. The film is free-standing and has that mean ε, and the sunlight is AM1.5G. The sphere is far smaller than the wavelength, and a value for a range is a mean over photon energy. The dip is the lowest clear local minimum from 390 to 750 nm, and its place is only rough.", "The lowest plasmon is taken as the first energy at which ε₁ rises through zero with an ε₂ under 2, or under 5 if that zero is sharp. The strongest peak of energy loss can lie far higher. Over 8 eV ε₁ often grazes zero, so the plasmon can be many eV wide, and another zero could have counted. Its energy hasn't been tested against measurement."], "values": {"unscreened_plasma_energy_of_free_electrons_eV": 2.03, "polarisation_of_plasmon_and_onset": "none, as they are those of the mean ε", "lowest_plasmon_eV": 17.48, "interband_onset_eV": null, "reflectance_percent": {"450 nm": 46, "550 nm": 60, "633 nm": 55, "650 nm": 54}, "permittivity_at_633_nm": {"ε1": 9.7, "ε2": 29}, "dip_in_reflectance": {"wavelength_nm": 410, "reflectance_percent": 34}, "interband_ε2": {"0.5 eV": 27, "0.75 eV": 35, "1 eV": 30, "1.25 eV": 28, "1.5 eV": 30, "2 eV": 30, "3 eV": 8.9, "5 eV": 8.9}, "colour_CIELAB": {"L*": 81, "a*": -7, "b*": 12, "C*": 13}, "sunlight_absorbed_by_an_opaque_piece_percent": 46, "daylight_through_a_10_nm_film_percent": 18, "width_of_hyperbolic_range_eV": 0.0, "absorption_of_a_small_sphere_in_water_um2_per_um3": {"400 to 700 nm": 16, "700 to 1350 nm": 3.7}, "mean_interband_ε2_from_800_to_2500_nm": 31}, "structure": {"cell": {"a": 7.571, "c": 3.921}, "sites": [["Hf", "3f", 0.3817, 0, 0], ["Hf", "3g", 0.7643, 0, 0.5], ["Si", "1a", 0, 0, 0], ["Bi", "2d", "1/3", "2/3", 0.5]], "relaxed_in": "r²SCAN", "starting_structure": "a guess, made by putting other elements into another crystal's structure, and relaxing or resizing it with learned potentials"}, "ground_state": {"method": "r²SCAN", "program": "dft", "energy_above_hull_meV_per_atom": 0, "magnetic_order": "none"}, "notes_on_the_results": {"notes": ["The free electrons' plasma energy is 2.03 eV (2.0 across c and 2.1 along c). The mean ε₁ first rises through zero at 0.32 eV, but with an ε₂ of 51 that is too damped to count as a plasmon. The lowest zero that is sharp, or has little loss, is the plasmon at 17.48 eV.", "Up to 8 eV, the mean ε₂ of the transitions between bands has local peaks of 35 at 0.8 eV, 19 at 4.1 eV and 10 at 7.2 eV. It is already over 1 at 0.3 eV, the lowest energy that is looked at, so no onset is given. A clear window, in which it stays under 1 just above the plasmon, is looked for only where the plasmon lies under 5 eV.", "At 633 nm, depending on the polarisation, it reflects 57% across c and 53% along c, a contrast of 4 points.", "Between 0.5 and 5 eV, a small sphere of it in water absorbs with its most prominent peak at 2.84 eV, where its cross-section for each volume is 29 μm² per μm³ and ε is −0.85 + 8.5i for the polarisation that absorbs most. By 5 eV that cross-section has risen further, to 56. The sphere's plasmon needs ε₁ near −3.5 and a small ε₂.", "From 5.10 eV to 5.58 eV, ε₁ is negative for one polarisation and positive for another, and that is the widest of several such stretches. But to count as hyperbolic it has to be larger in size than ε₂ in both, and no such range is 0.05 eV wide. Within that stretch it comes nearest at 5.28 eV, where ε is 0.54 + 9.1i across c and −0.65 + 8.0i along c."]}, "run_times": {"this_property": ["r²SCAN single point with independent-particle optics (9 atoms, 396 k-points, 182 bands, k·p interpolation between the k-points): 86 s on 4 vCPUs (AMD EPYC)."]}}